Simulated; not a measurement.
{"formula": "MnSb", "space_group": "P6_3/mmc", "property": "surface energy and work function", "of": {"face": "(1 0 -1 0)", "termination": "Sb, with 2 Mn at 1.20 Å beneath it as cut"}, "method": {"name": "r²SCAN on a slab", "program": "dft", "known_error": "In our r²SCAN tests on four faces of Fe and Ni, work functions were 0.25 to 1.0 eV too low, and Fe's mean surface energy matched measurement; other magnets' are untested."}, "notes": ["The slab was started in the crystal's magnetic order, and no other was tried at the face.", "The surface stress is rough: in our test on one face of a metal, it went from 0.8 to 1.9 N/m with the mesh and the thickness.", "The moments are sizes, for each element's outermost atoms, however deep those lie. Each is within a sphere whose radius is about 0.4 of its atom's shortest bond, so a change in that bond at the face changes the value by that alone.", "The cut breaks 16.6 Mn–Sb (2.80 Å) bonds per nm², for the two new faces together.", "The slab is bare and stoichiometric. A learned potential (PET-OMat) chose its cut and starting positions, from which r²SCAN relaxed it. A reconstruction may have been missed, and no other thickness was tried.", "The values leave out spin–orbit coupling.", "The remaining notes are on the crystal's structure and ground state.", "r²SCAN can give a metal moments that are too large, or that the real one lacks, and can choose the wrong order.", "r²SCAN's large moments on Mn made several metals' volumes over 5% too large in our tests."], "structure": {"cell": {"a": 4.147, "c": 5.804}, "sites": [["Mn", "2a", 0, 0, 0], ["Sb", "2c", "1/3", "2/3", 0.25]], "relaxed_in": "r²SCAN", "starting_structure": "a measured one from the Crystallography Open Database", "slab": {"atoms": 12, "thickness_A": 10.8, "surface_cell": {"a": 4.15, "b": 5.8, "gamma": 90.0}}}, "values": {"surface_energy_J_per_m2": 0.77, "work_function_eV": 4.64, "tensile_surface_stress_averaged_over_directions_N_per_m": 0.5, "outer_atoms_move_out_from_slab_middle_A": {"Sb": -0.04}, "moment_within_spheres_of_topmost_atoms_μB": {"Mn": 3.99}, "their_moment_within_spheres_in_the_crystal_μB": {"Mn": 3.88}}, "ground_state": {"method": "r²SCAN", "program": "dft", "energy_above_hull_meV_per_atom": 0, "magnetic_order": "ferromagnetic"}, "run_times": {"this_property": ["The learned potential PET-OMat, first guess at the structure, which DFT may not use (4 atoms): 6 s on 4 vCPUs (AMD EPYC).", "The learned potential PET-OMat, screening and relaxations of candidate slabs, 4 runs (at most 96 atoms): from 25 s (1 face) to 58 s (13 faces) on 16 vCPUs, summing to 2.7 min.", "r²SCAN relaxation in a fixed cell, 4 runs (spin-polarised, cell with vacuum): from 22 s (12 atoms, 63 k-points, 4 steps) to 2.3 min (24 atoms, 54 k-points, 4 steps) on 16 vCPUs (AMD EPYC), summing to 5.0 min.", "r²SCAN single point, 5 runs (spin-polarised): from 34 s (12 atoms, 140 k-points, cell with vacuum) to 3.7 min (24 atoms, 112 k-points, cell with vacuum) on 16 vCPUs (AMD EPYC), summing to 7.3 min.", "r²SCAN single point, 2 runs (4 atoms, spin-polarised): 61 s (2,436 k-points) and 85 s (2,660 k-points) on 4 vCPUs.", "Together these used 4.2 vCPU-hours.", "These runs were for 4 cuts of its faces together."]}}